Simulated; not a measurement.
{"formula": "SrNi3Ge2", "space_group": "C2/m", "property": "electric field gradients and quadrupole couplings", "method": {"name": "r²SCAN", "program": "our DFT code", "known_error": "In our tests on 74 crystals, 83 quadrupole couplings of various elements lay typically 10% from the measured ones, and within 25% four times in five, though small ones can be far off."}, "notes": ["The gradients are for atoms at rest. Vzz is the tensor's principal value of largest size. A coupling is the size of eQVzz/h, for the isotope's tabulated quadrupole moment Q (Stone, IAEA, INDC(NDS)-0833, 2021). A site's number counts its element's sites in the structure's order."], "caution": "Some of these results are doubtful; see the notes after them.", "structure": {"cell": {"a": 15.102, "b": 3.913, "c": 7.318, "beta": 113.74}, "sites": [["Sr", "4i", 0.1528, 0, 0.0683], ["Ni", "4i", 0.0357, 0, 0.3759], ["Ni", "4i", 0.3169, 0, 0.5584], ["Ni", "4i", 0.4155, 0, 0.3608], ["Ge", "4i", 0.1824, 0, 0.6479], ["Ge", "4i", 0.4793, 0, 0.8009]], "relaxed_in": "r²SCAN", "starting_structure": "a calculated one from the Alexandria database"}, "values": {"sites": {"Sr": {"Vzz_1e21_V_per_m2": -3.36, "asymmetry": 0.25, "isotope": "87Sr", "quadrupole_coupling_size_MHz": 24.8, "highest_NQR_line_MHz": 4.11}, "Ni1": {"Vzz_1e21_V_per_m2": 1.8, "asymmetry": 0.82, "isotope": "61Ni", "quadrupole_coupling_size_MHz": 7.05, "highest_NQR_line_MHz": 3.9}, "Ni2": {"Vzz_1e21_V_per_m2": -1.55, "asymmetry": 0.92, "isotope": "61Ni", "quadrupole_coupling_size_MHz": 6.08, "highest_NQR_line_MHz": 3.44}, "Ni3": {"Vzz_1e21_V_per_m2": 0.65, "asymmetry": 0.83, "isotope": "61Ni", "quadrupole_coupling_size_MHz": 2.56, "highest_NQR_line_MHz": 1.42}, "Ge1": {"Vzz_1e21_V_per_m2": 3.02, "asymmetry": 0.87, "Vzz_axis": "at 66° to its shortest bond (to Ni)", "isotope": "73Ge", "quadrupole_coupling_size_MHz": 14.3, "highest_NQR_line_MHz": 2.23}, "Ge2": {"Vzz_1e21_V_per_m2": 8.86, "asymmetry": 0.07, "Vzz_axis": "at 59° to its shortest bond (to Ni)", "isotope": "73Ge", "quadrupole_coupling_size_MHz": 42.0, "highest_NQR_line_MHz": 6.99}}}, "ground_state": {"method": "r²SCAN", "program": "our DFT code", "energy_above_hull_meV_per_atom": 52, "magnetic_order": "none"}, "notes_on_the_results": {"notes": ["By Löwdin's projections, Ge1's p orbital along the axis of Vzz holds 1.05 electrons, and the two across it 1.08 each on average; Ge2's p orbital along the axis of Vzz holds 0.94 electrons, and the two across it 1.09 each on average. These counts move charge from anions to cations, so they compare only between sites with like neighbours, and to about 0.03 electron. In our tests an imbalance of under 0.2 electron followed the gradient poorly.", "The gradient at Ni1, Ni2 and Ni3 is less sure than the known error says. In our repeats of gradients over 0.3 × 10²¹ V/m² that passed our other checks, our DFT code's and VASP's sizes differed by over a quarter at 17 of 48 sites of Ni and 12 of 44 of Ir, against 4% of all others.", "At Sr, Ni1, Ni2 and Ni3, a coarser mesh of k-points may change the gradient by up to a quarter, or by 0.04 × 10²¹ V/m² where it is small.", "Where the asymmetry is near 1, Vzz's sign and axis say little.", "The remaining notes are on the crystal's structure and ground state.", "Another structure of this formula, one from the Materials Project in space group P6_3/mmc, lies 48 meV per atom below the crystal."]}, "run_times": {"this_property": ["Our DFT code, r²SCAN single point with electric field gradients, 2 runs (12 atoms): 36 s (525 k-points) and 61 s (1,024 k-points) on 16 vCPUs (Intel Xeon).", "Our DFT code, r²SCAN single point (12 atoms, 480 k-points): 64 s on 16 vCPUs (Intel Xeon).", "Together these used 43 vCPU-minutes."]}}